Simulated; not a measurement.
{"formula": "Sr3Al3Ge2SbO14", "space_group": "P321", "property": "band gap under pressure", "method": {"name": "r²SCAN, from cells of slightly less and more volume with the shape and atoms relaxed, at 0 K", "program": "dft", "known_error": "In our tests of r²SCAN on nine mostly stiff crystals without moments, the gap's dE/d ln V was on average 1.0 eV from the measured one and its dE/dP 7 meV per GPa, though a soft crystal's error per GPa can be many times that."}, "notes": ["The slopes leave out spin–orbit coupling, which can change them.", "The remaining notes are on the crystal's structure and ground state.", "The gap in r²SCAN is typically 20 to 30% too narrow, by our tests."], "values": {"gap_slope_with_pressure_meV_per_GPa": 48.3, "gap_slope_with_log_volume_eV": -5.24, "least_direct_gap_slope_with_log_volume_eV": -5.25, "hydrostatic_bulk_modulus_GPa": 108}, "structure": {"cell": {"a": 8.311, "c": 5.051}, "sites": [["Sr", "3e", 0.4259, 0, 0], ["Al", "3f", 0.7512, 0, 0.5], ["Ge", "2d", "1/3", "2/3", 0.4771], ["Sb", "1a", 0, 0, 0], ["O", "2d", "1/3", "2/3", 0.8167], ["O", "6g", 0.0968, 0.2195, 0.7633], ["O", "6g", 0.1586, 0.6998, 0.334]], "relaxed_in": "r²SCAN", "starting_structure": "a calculated one from the Materials Cloud three-dimensional crystals database, as copied in the data set Massive Atomic Diversity"}, "ground_state": {"method": "r²SCAN", "program": "dft", "energy_above_hull_meV_per_atom": 0, "band_gap_eV": 4.36, "band_gap_with_spin_orbit_eV": 4.36, "magnetic_order": "none"}, "notes_on_the_results": {"notes": ["With 2% less and more volume (steps of 0.02 in ln V), and the shape and atoms relaxed, the pressure changes by +2.26 and −2.08 GPa, which is a bulk modulus of 108 GPa. Each 1% of volume changes a by 0.39% and c by 0.23%.", "The r²SCAN gap changes by +104 meV when squeezed and by −105 meV when stretched, so dE/d ln V is −5.24 eV and dE/dP is 48.3 meV per GPa.", "The least direct gap changes by +103 meV when squeezed and by −107 meV when stretched, so its dE/d ln V is −5.25 eV and its dE/dP is 48.4 meV per GPa."]}, "run_times": {"this_property": ["r²SCAN relaxation in a fixed cell, 5 runs (23 atoms, 180 k-points): from 15 s (2 steps) to 27 s (5 steps) on 16 vCPUs (AMD EPYC), summing to 1.7 min.", "r²SCAN single point with band energies, 3 runs (23 atoms, 36 k-points, bands at 16 k-points): 22 to 24 s each on 4 vCPUs (AMD EPYC), summing to 69 s.", "Together these used 32 vCPU-minutes."]}}